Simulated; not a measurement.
{"film": "silicon-rich hydrogenated amorphous silicon nitride (SiN:H) with 13% H", "guest": "Na", "charge": "+1", "method": "Plane-wave PAW DFT in our DFT code, at Γ, in fixed periodic cells with one added atom of the guest. Many starts were proposed by a learned potential, and r²SCAN found every structure here, with a cutoff of 330 eV, coarse grids and a held total spin. Energies are single points at those structures, with a free spin and the program's search for lower electronic states, in r²SCAN, r²SCAN+rVV10 and PBEsol at 570 eV, and in HSE06 and DD-PBE0 at 510 eV. (The cutoffs are smooth, and the program's warnings quote their upper ends, 10% higher.) Another method may prefer another site, spin or path than r²SCAN's. DD-PBE0 is PBE0 with 1/ε∞ of exact exchange, here 0.25. A full shell with a wide gap was tested for a magnetic state only in r²SCAN. There is no spin–orbit coupling, and no thermal or zero-point term. A cell's highest filled and lowest empty Kohn–Sham levels are given where they lie at the guest, shifted for its images, which can put them outside the gap.", "cells": "The film is modelled by 5 periodic cells, with no surface, which were chosen from 12 for a low energy and a wide gap. Each was built from chosen groups, with no dangling bond, by Wooten, Winer and Weaire's bond switching on our own rough springs, at a chosen 2.6 g/cm³, so its chemistry is assumed, and a deposited film has more defects. The learned potential PET-MAD-S 1.6 then relaxed each, with or without a brief anneal, and kept whichever of 50 or more local disturbances lowered it, and r²SCAN+rVV10 relaxed it to zero stress. This record uses 2 of them.", "check_against_measurements": "This film and charge haven't been checked. In the method's main check, which it missed, singly charged ions' barriers in SiO₂ and As₂Se₃ were about a quarter too low. Six looser comparisons were from 56% too low to 31% too high, and four disputed or doubtful measurements were missed by factors of 2 to 9.", "known_errors": "Cells' barriers scatter by a median 21% of their mean. A missed chain leaves a barrier too high, and a missed site too low. Searched twice as hard from another seed, 11 barriers under 2.8 eV moved by a mean of 7% (37% at worst). Higher ones are usually too high: 11 moved by a mean of 12% (39% at worst), mostly downwards. The RPA, at r²SCAN's structures, differed from 113 full shells' barriers by a mean of 4%, and VASP's r²SCAN from 14 barriers by 1%. In cells four times as large, 9 barriers at charge +1 moved by a mean of 1.4%, and 3 other saddles weren't found again. Real films have rarer and deeper traps, and other defects, than a few small cells do.", "film_alone": {"atoms_in_a_cell": {"Si": 52, "N": 56, "H": 16}, "density_g_per_cm3": 2.63, "r²SCAN_permittivity_at_Γ_as_a_median_of_three_cells": {"static": 7.06, "optical": 4.07}, "gap_at_Γ_eV": {"r²SCAN": 2.62, "r²SCAN+rVV10": 2.59, "PBEsol": 2.21, "HSE06": 3.29, "DD-PBE0": 4.03}, "flaws_summed_over_these_cells": {"Si with 3 bonds": 2}}, "definitions": "A cell's barrier is the highest top on the lowest chain of hops found that takes the guest from its lowest site to a site at least 10 Å away, and counts from the lowest site. The search, in r²SCAN, pulled the guest from the low sites in many directions, ran elastic bands between some of them, converged the saddles that mattered, and relaxed to both sides of each. The other methods were run only at the first site and r²SCAN's one or two highest tops, so they can miss their own highest. It's that atom's own barrier, with no field and no other defect. The charge is the whole cell's, and the barrier has no correction for its images. The film's strain energy is that of its atoms as they stand, with the guest taken away, over the untouched film. Its lasting change compares the last site with the first, each emptied and relaxed. Two of the film's atoms count as bonded up to 0.33 Å over their covalent radii's sum, unless both are Si, Ge, B or P and they share two or more N, O or C neighbours. A bond is listed as broken or made only if their distance also changes by over 0.5 Å, and a metal's contacts with metals, Si or Ge aren't listed.", "this_charge's_mean_energy_over_the_stablest_at_mid-gap_eV": {"r²SCAN": 0.0, "HSE06": 0.0}, "mean_barrier_eV": {"r²SCAN": 2.3, "r²SCAN+rVV10": 2.31, "PBEsol": 2.15, "HSE06": 2.27, "DD-PBE0": 2.27}, "methods_spread_percent_of_r²SCAN's": 7, "methods_agree_on_the_cells'_order": true, "rates": {"about": "log₁₀ of the rate a second of such a move, from each method's mean barrier, with an assumed prefactor of 10¹³ a second, no field, and the film and the charge unchanged. An error of 0.2 eV is 1.5 powers of ten at 400 °C.", "100 °C": {"r²SCAN": -18.1, "r²SCAN+rVV10": -18.2, "PBEsol": -16.0, "HSE06": -17.7, "DD-PBE0": -17.7, "r²SCAN's_slowest_and_fastest_cells": [-29.9, -6.1]}, "400 °C": {"r²SCAN": -4.2, "r²SCAN+rVV10": -4.3, "PBEsol": -3.1, "HSE06": -4.0, "DD-PBE0": -4.0, "r²SCAN's_slowest_and_fastest_cells": [-10.8, 2.4]}}, "by_cell": {"cell 1": {"search": "142 pulls and 7 bands met 35 sites and 3 converged saddles, in 4,844 force calls, of which the last 3,650 gained little or nothing.", "barrier_eV": {"r²SCAN": 1.41, "r²SCAN+rVV10": 1.42, "PBEsol": 1.29, "HSE06": 1.41, "DD-PBE0": 1.41, "RPA on r²SCAN's orbitals, at Γ only, with a screening cutoff of 400 eV": 1.46}, "r²SCAN": {"lowest_site": {"film's_bonds_changed": "none", "neighbours_Å": "H 2.19, N 2.63, N 2.65, N 2.74, N 2.96", "cell's_moment_μB": 0, "film's_strain_energy_eV": 0.23, "atoms_within_3.6_Å_of_the_guest_xyz": "H -0.32 1.23 -1.79; N -0.35 -2.58 0.36; N 1.72 1.30 1.53; N -0.40 -1.54 -2.23; N 1.84 -1.40 1.84; N -2.63 -1.54 -0.64; Si 0.27 -2.86 -1.26; H -1.90 2.45 0.99; Si 0.78 -2.77 1.70; Si 1.73 0.04 2.88; Si -2.13 -1.35 -2.29; H -1.48 1.34 2.78; Si -1.11 1.22 -3.04; Si 3.18 1.30 0.47; Si -2.06 -2.83 0.42"}, "highest_top": {"distance_from_the_lowest_site_Å": 8.9, "film's_bonds_changed_since_then": "none", "neighbours_Å": "H 1.88, N 2.18, N 2.62, N 2.64, N 2.79, Si 2.90", "cell's_moment_μB": 0, "film's_strain_energy_eV": 0.71, "atoms_within_3.6_Å_of_the_guest_xyz": "H 1.87 0.03 0.17; N -1.85 1.03 -0.53; N -1.61 -1.62 -1.28; Si 2.09 -1.00 1.23; N 1.15 -0.85 -2.22; N -0.84 -0.02 2.66; H 1.35 2.32 0.95; Si -2.75 -0.53 -0.59; Si -0.60 -1.04 -2.65; Si -2.11 2.08 0.91; N 1.92 -2.45 0.26; Si 0.55 -1.15 2.91; Si 2.16 -2.01 -1.40; Si -1.70 1.83 -2.12; N -2.96 -1.31 1.00; N -1.00 0.61 -3.19; Si -2.52 -0.26 2.30"}, "hops": [{"top_eV": 0.56, "neighbours_at_the_top_Å": "H 2.56, N 2.78, N 2.88", "next_site_eV": 0.17, "neighbours_there_Å": "H 2.25, N 2.48, N 2.53, N 2.63", "guest_moves_Å": 7.9, "film's_largest_move_Å": 0.2, "lesser_sites_passed": 4}, {"top_eV": 1.41, "neighbours_at_the_top_Å": "H 1.88, N 2.18, N 2.62, N 2.64, N 2.79, Si 2.90", "next_site_eV": 1.22, "neighbours_there_Å": "N 2.31, N 2.44, N 2.50, N 2.56, Si 2.67, Si 2.71, N 2.75", "guest_moves_Å": 6.1, "film's_largest_move_Å": 0.1, "lesser_sites_passed": 1}], "film's_bonds_changed_at_the_end": "none", "lasting_change_in_the_film_eV": 0.0}}, "cell 2": {"search": "23 paths that a learned potential proposed, 508 pulls and 14 bands met 74 sites and 55 converged saddles, in 18,892 force calls, of which the last 9,267 gained little or nothing.", "barrier_eV": {"r²SCAN": 3.18, "r²SCAN+rVV10": 3.2, "PBEsol": 3.01, "HSE06": 3.13, "DD-PBE0": 3.13}, "r²SCAN": {"lowest_site": {"film's_bonds_changed": "none", "neighbours_Å": "H 2.26, H 2.49, N 2.77, N 2.95", "cell's_moment_μB": 0, "film's_strain_energy_eV": 0.4, "atoms_within_3.6_Å_of_the_guest_xyz": "H 2.22 -0.45 -0.09; H -1.07 2.06 -0.90; N -0.11 2.40 -0.83; N -1.79 -1.87 -0.99; N 0.23 -1.08 -2.74; H 1.88 1.94 1.18; N 1.03 2.32 1.59; H -0.71 0.42 2.92; Si -1.48 -1.19 -2.56; Si 2.81 -0.75 -1.42; H 1.14 -2.20 2.09; N -2.14 0.39 -2.54; Si 0.07 3.35 0.60; N 2.30 0.54 -2.46; H -1.26 -2.26 2.24; N 0.13 0.53 3.48; Si 0.96 0.35 -3.44"}, "highest_top": {"distance_from_the_lowest_site_Å": 5.8, "film's_bonds_changed_since_then": "none", "neighbours_Å": "N 2.07, N 2.21, Si 2.35, N 2.37, Si 2.47, N 2.51, H 2.51, N 2.69", "cell's_moment_μB": 0, "film's_strain_energy_eV": 1.26, "atoms_within_3.6_Å_of_the_guest_xyz": "N 0.76 -0.80 1.75; N -0.52 1.80 -1.17; Si -0.53 0.34 -2.27; N -1.16 -1.18 -1.69; Si 0.16 0.81 2.32; N -1.43 1.36 1.54; H 1.07 1.68 1.53; N 2.66 0.36 -0.15; Si -1.86 2.07 -0.07; N 1.18 0.24 -2.52; Si 0.02 -2.49 -1.32; Si 2.48 -0.70 1.24; Si -0.13 -2.30 1.80; Si 2.43 -0.51 -1.63; N -0.31 -3.01 0.25; N 1.75 -2.11 -1.40; Si 0.71 3.02 -1.71"}, "hops": [{"top_eV": 3.18, "neighbours_at_the_top_Å": "N 2.07, N 2.21, Si 2.35, N 2.37, Si 2.47, N 2.51, H 2.51, N 2.69", "next_site_eV": 0.93, "neighbours_there_Å": "N 2.33, N 2.42, N 2.50, Si 2.77, N 2.79, Si 2.93, N 2.95, Si 3.03", "guest_moves_Å": 6.5, "film's_largest_move_Å": 0.6, "lesser_sites_passed": 2}, {"top_eV": 2.74, "neighbours_at_the_top_Å": "N 2.16, N 2.19, N 2.19, Si 2.52, Si 2.55, Si 2.55", "next_site_eV": 0.18, "neighbours_there_Å": "N 2.34, N 2.56, N 2.57, N 2.73", "guest_moves_Å": 4.7, "film's_largest_move_Å": 1.7}], "film's_bonds_changed_at_the_end": "none", "lasting_change_in_the_film_eV": 0.0}}}, "run_times": ["further relaxations at one charge, in r²SCAN at the searches' cutoff, in our DFT code, 2 runs (125 atoms): 665 to 1,320 s each on 8 vCPUs (AMD EPYC, Intel Xeon).", "a stretch of the search for hops, in r²SCAN at the searches' cutoff, in our DFT code, 2 runs (125 atoms): 6,660 to 6,703 s each on 8 vCPUs (AMD EPYC, Intel Xeon).", "single points in r²SCAN, with the search for lower states, in our DFT code, 4 runs (124 to 125 atoms): 59 to 199 s each on 8 vCPUs (AMD EPYC, AMD EPYC 9755).", "single points in r²SCAN, then r²SCAN+rVV10, then PBEsol, with the search for lower states, in our DFT code, 4 runs (125 atoms): 64 to 224 s each on 8 vCPUs (AMD EPYC, Intel Xeon).", "single points in HSE06, then DD-PBE0, with the search for lower states, in our DFT code, 2 runs (125 atoms): 13 to 15 s each on one H200.", "relaxations of the film with the guest taken out, in r²SCAN at the searches' cutoff, in our DFT code, 2 runs (124 atoms): 103 to 1,144 s each on 4 vCPUs (AMD EPYC, Intel Xeon).", "single point with r²SCAN, then the RPA, in our DFT code, 2 runs (125 atoms): 39 s each on one H200.", "searches for saddles and their ends with a learned potential, and not DFT, 2 runs (125 atoms): 70 to 114 s each on one shared H100.", "saddles from proposed paths, in r²SCAN at the searches' cutoff, in our DFT code (125 atoms): 4,696 s on 8 vCPUs (AMD EPYC).", "a stretch of the search for hops, in r²SCAN at the searches' cutoff, in our DFT code (125 atoms): 4,838 s on 16 vCPUs (AMD EPYC).", "a stretch of the search for hops, in r²SCAN at the searches' cutoff, in our DFT code (125 atoms): 906 s on one H100.", "bands that could complete a lower chain, in r²SCAN at the searches' cutoff, in our DFT code (125 atoms): 19 s on one H100.", "single points in HSE06, then DD-PBE0, with the search for lower states, in our DFT code, 2 runs (125 atoms): 106 to 153 s each on 16 vCPUs (AMD EPYC, Intel Xeon 6975P-C)."]}